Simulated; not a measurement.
{"formula": "Cu2Au2Ga", "space_group": "Cmc2_1", "property": "electric field gradients and quadrupole couplings", "method": {"name": "r²SCAN", "program": "dft", "known_error": "These runs use's own PAW data, which differ from the ground state's."}, "notes": ["The gradients are for atoms at rest. Vzz is the tensor's principal value of largest size. A coupling is the size of eQVzz/h, for the isotope's tabulated quadrupole moment Q (Stone, IAEA, INDC(NDS)-0833, 2021). A site's number counts its element's sites in the structure's order.", "Spin–orbit coupling is left out, which can move the gradients at and beside Au. In our tests it moved some heavy elements' by next to nothing, and Bi's in Bi₂Se₃ by over half."], "caution": "Some of these results are doubtful; see the notes after them.", "structure": {"cell": {"a": 3.881, "b": 14.207, "c": 5.396}, "sites": [["Cu", "4a", 0, 0.1101, 0], ["Cu", "4a", 0, 0.324, 0.2584], ["Au", "4a", 0, 0.2938, 0.7514], ["Au", "4a", 0, 0.493, 0.7579], ["Ga", "4a", 0, 0.109, 0.509]], "relaxed_in": "r²SCAN", "starting_structure": "a calculated one from the Alexandria database"}, "values": {"sites": {"Cu1": {"Vzz_1e21_V_per_m2": -1.82, "asymmetry": 0.59, "isotope": "63Cu", "quadrupole_coupling_size_MHz": 9.69, "highest_NQR_line_MHz": 5.11}, "Cu2": {"Vzz_1e21_V_per_m2": 2.02, "asymmetry": 0.43, "isotope": "63Cu", "quadrupole_coupling_size_MHz": 10.7, "highest_NQR_line_MHz": 5.53}, "Au1": {"Vzz_1e21_V_per_m2": -10.6, "asymmetry": 0.36, "Vzz_axis": "at 51° to its shortest bond (to Cu)", "isotope": "197Au", "quadrupole_coupling_size_MHz": 140, "highest_NQR_line_MHz": 71.4}, "Au2": {"Vzz_1e21_V_per_m2": -17.0, "asymmetry": 0.94, "Vzz_axis": "at 61° to its shortest bond (to Cu)", "isotope": "197Au", "quadrupole_coupling_size_MHz": 225, "highest_NQR_line_MHz": 128}, "Ga": {"Vzz_1e21_V_per_m2": 5.02, "asymmetry": 0.54, "isotope": "69Ga", "quadrupole_coupling_size_MHz": 20.8, "highest_NQR_line_MHz": 10.9}}}, "ground_state": {"method": "r²SCAN", "program": "dft", "energy_above_hull_meV_per_atom": 65, "magnetic_order": "none"}, "notes_on_the_results": {"notes": ["By Löwdin's projections in the DFT code, Au1's d orbitals hold 9.70 electrons, and dxy + dx²−y² − (dxz + dyz)/2 − dz² is 0.00, with z along the axis of Vzz; Au2's d orbitals hold 9.66 electrons, and dxy + dx²−y² − (dxz + dyz)/2 − dz² is −0.03, with z along the axis of Vzz. These counts move charge from anions to cations, so they compare only between sites with like neighbours, and to about 0.03 electron. A positive imbalance makes Vzz more positive, but uneven p orbitals, which aren't counted, often outweigh it.", "The gradient at Au1 and Au2 is less sure than the known error says. Those of linear gold(I) were 11 to 38% too small, and those of square-planar gold(III) up to 1.9 mm/s off, most of all where the measured one is near zero.", "At Cu1, Cu2 and Ga, a coarser mesh of k-points may change the gradient by up to a quarter, or by 0.04 × 10²¹ V/m² where it is small.", "Where the asymmetry is near 1, Vzz's sign and axis say little.", "The remaining notes are on the crystal's structure and ground state.", "Another structure of this formula, one from Alexandria in space group C2/c, lies 43 meV per atom below the crystal."]}, "run_times": {"this_property": ["r²SCAN single point with electric field gradients (10 atoms, 2,646 k-points): 70 s on 16 vCPUs (Intel Xeon).", "r²SCAN single point with electric field gradients on a coarser k-mesh as a check (10 atoms, 1,296 k-points): 3.8 min on 4 vCPUs (Intel Xeon).", "r²SCAN single point (10 atoms, 640 k-points): 2.5 min on 4 vCPUs (Intel Xeon).", "Together these used 44 vCPU-minutes."]}}